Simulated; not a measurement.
{"formula": "CsRbPtF6", "space_group": "P-31c", "property": "spin–orbit splittings at the band edges", "method": {"name": "r²SCAN with spin–orbit coupling", "program": "dft", "known_error": "In our tests on 11 semiconductors with no atom heavier than tellurium, r²SCAN's split-off energies were typically 5% under the measured ones (in Carrier and Wei, arXiv:cond-mat/0403409), while its gaps are usually too narrow, and its spin splittings have had only one test against measurement (Sakano et al., arXiv:1205.3005)."}, "notes": ["The bands, and so the gap, were made self-consistent with spin–orbit coupling, with no atom moved.", "The crystal has an inversion, which with time reversal keeps every level twofold, so no band's spins are split.", "The remaining notes are on the crystal's structure and ground state.", "In our tests on compounds of Rh, Ir, Pd, Pt or Au with oxygen or a halogen, the gap in r²SCAN was typically 30 to 50% narrower than HSE06's, which may itself be too wide.", "With spin–orbit coupling a gap in r²SCAN is usually too narrow, so it needn't be nearer the real one than the gap without."], "caution": "Some of these results are doubtful; see the notes after them.", "values": {"r²SCAN_gap_without_the_coupling_eV": 3.39, "r²SCAN_gap_with_the_coupling_eV": 3.09, "valence_top_at": "Γ", "conduction_bottom_at": "Γ", "valence_spin_splitting_meV": 0, "valence_spin_splitting_coefficient_α_eV_Å": 0, "conduction_spin_splitting_meV": 0, "conduction_spin_splitting_coefficient_α_eV_Å": 0}, "structure": {"cell": {"a": 6.749, "c": 9.767}, "sites": [["Cs", "2b", 0, 0, 0], ["Rb", "2c", "1/3", "2/3", 0.25], ["Pt", "2d", "2/3", "1/3", 0.25], ["F", "12i", 0.0938, 0.428, 0.6384]], "relaxed_in": "r²SCAN", "starting_structure": "a calculated one from the Alexandria database"}, "ground_state": {"method": "r²SCAN", "program": "dft", "energy_above_hull_meV_per_atom": 58, "magnetic_order": "none"}, "notes_on_the_results": {"notes": ["Without the coupling, the valence edge at Γ has three levels within 89 meV. With it, the second pair of levels there lies 100 meV lower than the first, and the third 627 meV lower. The closest fit to one threefold level has a split-off energy of 572 meV. That doesn't count as a value, since without the coupling another level lies only 44 meV beyond them, and may be among those pairs.", "Without the coupling, the conduction edge isn't a threefold level that lies clear of the other bands, so it gets no split-off energy."]}, "run_times": {"this_property": ["r²SCAN+SOC single point with band energies (18 atoms, 24 k-points, with a search for the band edges over many further k-points): 9 s on 16 vCPUs (AMD EPYC)."]}}